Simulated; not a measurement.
{"formula": "Fe2MnGa", "space_group": "I4/mmm", "property": "relaxed structure and ground state", "method": {"name": "r²SCAN", "program": "ABINIT 10.8.3", "in_general": "The crystal is relaxed with density functional theory in ABINIT, a plane-wave PAW code, using r²SCAN, a meta-GGA functional, with spin. DFT starts from a learned potential's guess (PET-MAD or PET-OMat) where that lies near the starting structure, and from the starting structure too where the guess goes far. A few collinear magnetic orders are tried wherever a moment survives, and the relaxation keeps the starting symmetry unless such an order lowers it. All this is at 0 K, for perfectly ordered crystals, without zero-point energy, spin–orbit coupling, a Hubbard U or long-range dispersion forces. ABINIT's PAW files are the JTH set, which was made with PBE.", "caveats": ["In our tests r²SCAN made most magnetic metals' net moments too large, a few by over half. A weak moment can be several times too large, and even a large one may not be real.", "r²SCAN puts the magnetic metals Cr, Fe and Co too low in energy beside many of their compounds, so one that has been made can seem unstable, most of all where that element is among its competing phases. In our tests, the formation energies of CoSb, Co₂P, Zr₂Co, HfCo₂, FeGe, FeSi and Cr₃Si lay about 0.1 to 0.2 eV per atom above measured ones, but those of Pt's alloys with Cr or Fe (CrPt₃, FePt, FePt₃ and Fe₃Pt) lay about as far below."]}, "notes": ["r²SCAN puts the magnetic metals Cr, Fe and Co too low in energy beside many of their compounds, so one that has been made can seem unstable, most of all where that element is among its competing phases. In our tests, the formation energies of CoSb, Co₂P, Zr₂Co, HfCo₂, FeGe, FeSi and Cr₃Si lay about 0.1 to 0.2 eV per atom above measured ones, but those of Pt's alloys with Cr or Fe (CrPt₃, FePt, FePt₃ and Fe₃Pt) lay about as far below.", "In our tests r²SCAN made most magnetic metals' net moments too large, a few by over half. A weak moment can be several times too large, and even a large one may not be real."], "caution": "Some of these results are doubtful; see the notes after them.", "structure": {"cell": {"a": 3.629, "c": 7.748}, "sites": [["Fe", "4d", 0, 0.5, 0.25], ["Mn", "2a", 0, 0, 0], ["Ga", "2b", 0, 0, 0.5]], "relaxed_in": "r²SCAN", "starting_structure": "a calculated one from the Materials Project", "before_relaxation": {"space_group": "Fm-3m", "cell": {"a": 5.693}, "sites": [["Fe", "8c", 0.25, 0.25, 0.25], ["Mn", "4a", 0, 0, 0], ["Ga", "4b", 0.5, 0.5, 0.5]]}}, "values": {"volume_Å3_per_atom": 12.76, "density_g_per_cm3": 7.69, "formation_energy_eV_per_atom": -0.051, "band_gap_eV": 0.0, "magnetic_order": "antiferromagnetic", "net_spin_moment_μB_per_formula_unit": 0.0, "largest_atomic_spin_moment_μB": 3.49}, "notes_on_the_results": {"notes": ["Relaxed Fe₂MnGa: space group I4/mmm, 4 atoms in the primitive cell, 12.76 Å³ per atom, 7.69 g/cm³", "The crystal began in space group Fm-3m with 4 atoms in the primitive cell, and lost some of that symmetry.", "Neighbours: Fe has 4 Fe at 2.57 Å, 4 Mn at 2.65 Å and 4 Ga at 2.65 Å [cuboctahedron]. Mn has 4 Ga at 2.57 Å and 8 Fe at 2.65 Å [cuboctahedron]. Ga has 4 Mn at 2.57 Å and 8 Fe at 2.65 Å [cuboctahedron]. The shortest Mn–Mn distance is 3.63 Å and Ga–Ga 3.63 Å.", "Formation energy: −0.051 eV per atom, from ferromagnetic bcc Fe (space group Im-3m), antiferromagnetic δ-Mn (space group Im-3m, lower in r²SCAN than its usual form) and α-Ga (space group Cmce).", "Magnetism: undecided, since a start with parallel spins from this structure ends lower. The results here are for the lowest order that the search found, which is antiferromagnetic, with no net moment. Spins are parallel out to 2.57 Å, and opposed in half of the Fe–Mn pairs at 2.65 Å and in none of the Fe–Fe pairs at 3.63 Å. The spins form (001) layers 1.9 Å apart, two up and two down. In the usual cubic axes of the undistorted crystal, they are (100) layers. The moments within atomic spheres, whose radii are about 0.4 of each atom's shortest bond and so grow with it, are Fe ±2.63, Mn ±3.49, Ga ±0.05 μB.", "This is the lowest state, but for one that is told of below, found from 21 collinear starts. On one structure from earlier in the search, far from the final one, rougher runs with fewer k-points give the states these energies in meV per Fe or Mn atom, by the share of pairs that are opposed: this order (half of Fe–Mn at 2.53 Å and 1/3 of Fe–Fe at 2.92 Å), −150; half of Fe–Mn at 2.53 Å and 2/3 of Fe–Fe at 2.92 Å, −58; 1/4 of Fe–Mn at 2.53 Å and half of Fe–Fe at 2.92 Å, −39; Fe opposed to Mn (all of Fe–Mn at 2.53 Å and none of Fe–Fe at 2.92 Å), 0. With each relaxed and with the full k-points, this state lies 151 meV per Fe or Mn atom below parallel spins. The list leaves out further states, from +117 up.", "A start with parallel spins that is relaxed from this order's structure ends 0.4 meV per Fe or Mn atom below it, whether or not its spins stayed parallel, which leaves the order in doubt. So the larger difference holds a change of structure, and isn't counted as a coupling of the spins.", "Parallel spins gain 122 meV per Fe or Mn atom when they are relaxed from the opposed order's symmetrised structure and larger moments. The comparison of the orders is with that state.", "Band gap (r²SCAN): none, so it is a metal. The density of states at the Fermi level, averaged over about 0.1 eV, is 0.84 per eV per atom."], "on_the_method": {"caveats": ["A start with parallel spins that is relaxed from this order's structure ends 0.4 meV per Fe or Mn atom below it, whether or not its spins stayed parallel, which leaves the order in doubt. So the larger difference holds a change of structure, and isn't counted as a coupling of the spins."]}}, "run_times": {"this_calculation": ["The learned potential PET-OMat, first guess at the structure, which DFT may not use (4 atoms): 9 s on 4 vCPUs (AMD EPYC).", "ABINIT, r²SCAN single point, 30 runs: from 50 s (4 atoms, 8×8×8 k-mesh, light settings) to 6.4 h (8 atoms, 500 k-points, spin-polarised) on 16 vCPUs, summing to 26 h.", "The learned potential PET-OMat, finite-difference Hessian to precondition DFT's relaxation, 15 runs: from 7 s to 14 s (both of those: 4 atoms) on 4 vCPUs, summing to 2.3 min.", "ABINIT, r²SCAN relaxation, 16 runs (spin-polarised): from 4.0 min (4 atoms, 7×7×7 k-mesh, 3 steps) to 2.1 h (8 atoms, 432 k-points, 8 steps) on 16 vCPUs, summing to 8.7 h.", "ABINIT, r²SCAN relaxation, with its SCF unconverged, 2 runs (8 atoms, 256 k-points, spin-polarised): 5.6 to 6.2 h each on 16 vCPUs (AMD EPYC).", "ABINIT, check of an input that wasn't run, unfinished, 2 runs: 2 s each on 16 vCPUs.", "ABINIT, r²SCAN single point with band energies (8 atoms, 432 k-points, bands at 121 k-points, spin-polarised): 26 min on 16 vCPUs (AMD EPYC).", "Together these used 743 vCPU-hours."]}}